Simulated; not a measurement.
{"formula": "CaSnSe3", "space_group": "R-3", "property": "effective masses", "method": {"name": "r²SCAN+rVV10 without spin–orbit coupling or phonons, as the bare bands' conductivity masses, averaged over each edge's carriers at 300 K", "program": "The DFT code and BoltzTraP2 26.3.1", "known_error": "In our tests against HSE06 with spin–orbit coupling, r²SCAN's mean masses were 8% off for the electrons of 12 semiconductors and 13% off for the holes of nine, which were mostly too light."}, "notes": ["A carrier's mass is the harmonic mean over directions.", "The distance to the next band is the least at one k-point, among the states within 0.1 eV of the edge.", "Spin–orbit coupling on its heavy atoms can change the masses markedly.", "Coordinates of k are in the reciprocal axes of the conventional cell.", "The remaining notes are on the crystal's structure and ground state.", "The gap in r²SCAN+rVV10 is typically 20 to 30% too narrow, by our tests."], "values": {"electron_mass_mₑ": 0.21, "electron_masses_by_direction_mₑ": {"in the ab plane": 0.21, "along c": 0.22}, "electron_density_of_states_mass_mₑ": 0.2, "effective_density_of_conduction_states_at_300_K_per_cm3": 2.2e+18, "conduction_bottom_at": "Γ", "distance_to_the_next_conduction_band_eV": 0.81, "hole_mass_mₑ": 1.0, "hole_masses_by_direction_mₑ": {"in the ab plane": 0.8, "along c": 2.2}, "hole_density_of_states_mass_mₑ": 4.6, "effective_density_of_valence_states_at_300_K_per_cm3": 2.5e+20, "valence_top_at": "near k = (0.22, −0.11, 0.83)", "distance_to_the_next_valence_band_eV": 0.0}, "structure": {"cell": {"a": 6.995, "c": 19.361}, "sites": [["Ca", "6c", 0, 0, 0.1437], ["Sn", "6c", 0, 0, 0.3416], ["Se", "18f", 0.0166, 0.3792, 0.9201]], "relaxed_in": "r²SCAN+rVV10", "starting_structure": "a calculated one from the Alexandria database"}, "ground_state": {"method": "r²SCAN+rVV10", "program": "dft", "energy_above_hull_meV_per_atom": 110, "magnetic_order": "none"}, "run_times": {"this_property": ["r²SCAN+rVV10 single point with band energies, 2 runs (10 atoms, 50 k-points): 6 s (bands at 1 k-point) and 17 s (bands at 40 k-points) on 4 vCPUs (AMD EPYC).", "r²SCAN+rVV10 single point with band energies, 5 runs (10 atoms, 50 k-points): from 12 s (bands at 175 k-points) to 28 s (bands at 320 k-points) on 16 vCPUs (AMD EPYC), summing to 1.8 min.", "BoltzTraP2, band interpolation and Boltzmann transport (10 atoms, 6 bands, 704 irreducible k-points): 34 s on 4 vCPUs (AMD EPYC).", "Together these used 32 vCPU-minutes."]}}